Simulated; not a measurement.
{"formula": "NaP4N7", "space_group": "Pmn2_1", "property": "effective masses", "method": {"name": "r²SCAN without spin–orbit coupling or phonons, as the bare bands' conductivity masses, averaged over each edge's carriers at 300 K", "program": "The DFT code and BoltzTraP2 26.3.1", "known_error": "We have no test on bands as narrow as its holes', whose masses depend strongly on the functional, and whose real carriers often hop as small polarons, while in our tests the electrons' masses of 12 semiconductors were 8% off HSE06's."}, "notes": ["A carrier's mass is the harmonic mean over directions.", "The distance to the next band is the least at one k-point, among the states within 0.1 eV of the edge.", "Coordinates of k are in the reciprocal axes of the conventional cell.", "The remaining notes are on the crystal's structure and ground state.", "The gap in r²SCAN is typically 20 to 30% too narrow, by our tests."], "values": {"electron_mass_mₑ": 1.3, "electron_masses_by_direction_mₑ": {"along c": 0.54, "along b": 4.6, "along a": 5.4}, "electron_density_of_states_mass_mₑ": 4.1, "effective_density_of_conduction_states_at_300_K_per_cm3": 2e+20, "conduction_bottom_at": "near k = (0, 0.01, 0.38)", "distance_to_the_next_conduction_band_eV": 0.0, "hole_mass_mₑ": 3.9, "hole_masses_by_direction_mₑ": {"along c": 1.9, "along a": 5.3, "along b": 14}, "hole_density_of_states_mass_mₑ": 7.2, "effective_density_of_valence_states_at_300_K_per_cm3": 4.9e+20, "valence_top_at": "near k = (0, 0.5, 0.44)", "distance_to_the_next_valence_band_eV": 0.0}, "structure": {"cell": {"a": 12.086, "b": 4.92, "c": 4.641}, "sites": [["Na", "2a", 0, 0.1475, 0], ["P", "4b", 0.1181, 0.6708, 0.4323], ["P", "4b", 0.2484, 0.8214, 0.9059], ["N", "2a", 0, 0.7571, 0.3177], ["N", "4b", 0.1336, 0.7476, 0.765], ["N", "4b", 0.1453, 0.3606, 0.3548], ["N", "4b", 0.2163, 0.8724, 0.2614]], "relaxed_in": "r²SCAN", "starting_structure": "a calculated one from the Alexandria database"}, "ground_state": {"method": "r²SCAN", "program": "dft", "energy_above_hull_meV_per_atom": 9, "magnetic_order": "none"}, "notes_on_the_results": {"notes": ["The remaining notes are on the crystal's structure and ground state.", "The crystal lies 9 meV per atom above another structure of this formula, one from the Materials Project in space group C2/c."]}, "run_times": {"this_property": ["r²SCAN single point with band energies, 6 runs (24 atoms, 32 k-points): from 13 s (bands at 48 k-points) to 45 s (bands at 320 k-points) on 16 vCPUs (Intel Xeon), summing to 2.9 min.", "r²SCAN single point with band energies (24 atoms, 32 k-points, bands at 2 k-points): 19 s on 4 vCPUs (Intel Xeon).", "BoltzTraP2, band interpolation and Boltzmann transport (24 atoms, 8 bands, 783 irreducible k-points): 24 s on 4 vCPUs (AMD EPYC).", "Together these used 50 vCPU-minutes."]}}